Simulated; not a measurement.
{"formula": "HfMo2Fe9", "space_group": "R-3m", "property": "magnetocrystalline anisotropy and orbital moments", "method": {"name": "r²SCAN with spin–orbit coupling, in the projected form, by second variation, summed by tetrahedra, without the spins' canting", "program": "dft", "known_error": "On 20 ferromagnetic metals in our tests, given their measured structures and orders, it had the measured easy direction for 16 and the anisotropy constant within a factor of two for 10, but another order can reverse its sign. r²SCAN has no unique form for spins that can tilt. On 60 random magnets with small cells, in the DFT code but with smearing, older PAW data and coarser k-meshes, the spin–orbit part in its multicollinear form, which we trust less, differed from the projected form's by a median of 21%, and had the other sign for 6."}, "notes": ["With so heavy an element, second variation can be a third off a self-consistent result.", "The anisotropy is for 0 K, and includes the dipolar energy. We haven't tested the orbital moments against measurements.", "An element's sites are numbered as they come in the structure.", "The remaining notes are on the crystal's structure and ground state.", "r²SCAN puts the magnetic metals Cr, Fe and Co too low in energy beside many of their compounds, so one that has been made can seem unstable, most of all where that element is among its competing phases.", "r²SCAN can give a metal moments that are too large, or that the real one lacks, and can choose the wrong order."], "structure": {"cell": {"a": 4.826, "c": 23.564}, "sites": [["Hf", "3a", 0, 0, 0], ["Mo", "6c", 0, 0, 0.1477], ["Fe", "3b", 0, 0, 0.5], ["Fe", "6c", 0, 0, 0.3331], ["Fe", "18h", 0.1655, 0.8345, 0.2482]], "relaxed_in": "r²SCAN", "starting_structure": "a calculated one from the Alexandria database"}, "values": {"anisotropy_constant_MJ_per_m3": -0.52, "anisotropy_energy_meV_per_magnetic_atom": -0.057, "easy_plane_at_right_angles_to": "c", "direction_is_clear_of_the_k_point_error": true, "field_that_turns_it_out_of_the_plane_T": 0.85, "spin_magnetisation_T": 1.53, "orbital_moments_μB": {"spins along c": {"Hf": -0.033, "Mo": 0.005, "Fe1": 0.056, "Fe2": 0.05, "Fe3": 0.044}, "spins along a": {"Hf": -0.032, "Mo": 0.007, "Fe1": 0.05, "Fe2": 0.041, "Fe3": 0.049}}}, "ground_state": {"method": "r²SCAN", "program": "dft", "energy_above_hull_meV_per_atom": 135, "magnetic_order": "ferromagnetic"}, "notes_on_the_results": {"notes": ["Spin–orbit coupling is added to the collinear state by second variation. In r²SCAN the spin moments within atomic spheres are Hf −0.41, Mo −0.15, Fe1 2.45, Fe2 2.59, Fe3 2.59 μB. The magnetic atoms are taken to be those of Fe1, Fe2 and Fe3.", "The spins lie in the plane at right angles to c. Along c they cost 0.057 meV per magnetic atom more, so K = −0.52 MJ/m³, to within about 0.02 from the k-points and how they are summed.", "In meV per magnetic atom, the energy along a less that along c is made of −0.070 from spin–orbit coupling in second variation with smearing, −0.004 from removing the smearing and +0.017 from the dipolar fields between the atoms (without a sample's shape). Half the change in each element's spin–orbit energy is Hf +0.061, Mo −0.033, Fe −0.102. That splits what two elements cause together equally between them, and would add up to the first part if second order were exact.", "Orbital moments are means over a site's atoms, projected on orthogonalised (Löwdin) atomic orbitals, in second variation, and positive where parallel to the atom's spin.", "As a magnet it has no easy axis, and so no magnetic hardness.", "The dipolar part is summed over the spin density of the run without spin–orbit coupling. It leaves out each atom's field on itself, taking an atom to be all the points that lie nearest to it. With touching spheres as the atoms, it would be +0.018 meV per magnetic atom, in place of +0.017.", "In its projected form, r²SCAN sees the spin density only along the direction that is being tested, so a tilt of the spins away from that direction has no exchange field. Symmetry lets the spins cant when they lie along some of these directions. The projected form leaves out the energy of that canting, which can exceed the whole anisotropy, and reverse its sign.", "The finest k-mesh has 2,048 points. The directions' energies are summed on it by tetrahedra, which have no smearing but converge more slowly with the k-mesh. The density, the spin and orbital moments and the elements' shares have a Gaussian smearing of 0.1 eV. The PAW data and the cutoff, of 561 eV, are the defaults of the DFT code."]}, "run_times": {"this_property": ["r²SCAN single point (12 atoms, 256 k-points, spin-polarised): 19 s on 4 vCPUs (Intel Xeon).", "NumPy and SciPy, dipolar sum over the spin density: 5 s on 4 vCPUs (Intel Xeon).", "r²SCAN single point with force-theorem magnetic anisotropy, continued from the converged state (12 atoms, 256 k-points, 2,048-point k-mesh for the non-self-consistent bands, spin-polarised): 4.2 min on 4 vCPUs (Intel Xeon).", "Together these used 18 vCPU-minutes."]}}